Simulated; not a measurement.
{"what": "The passage of one Li atom through monolayer 1H-MoTe₂ with one Mo vacancy.", "series": ["Metals through monolayer 1H-MoTe₂ with one Mo vacancy (the metal changes)", "Li through openings in monolayer 1H-MoTe₂ (the opening changes)", "Li through sheets with one metal vacancy (the sheet changes)"], "method": "Plane-wave PAW DFT in our DFT code, with a smooth cutoff about 450 eV, Gaussian smearing of 0.01 eV, a dipole correction and a search for lower electronic states at each minimum and top. Structures, and every value that names no other method, are from r²SCAN+rVV10 on Γ alone, at its own lattice constant. The values of HSE06+rVV10, rev-vdW-DF2, RPBE are single points at those structures, and not their own minima or saddles. HSE06's rVV10 has our DFT code's own fitted damping. RPBE has no dispersion. Each value under energies includes the change that r²SCAN+rVV10 gave on a Γ-centred 3×3 k-mesh. The periodic cell is neutral, with one guest, and the sheet free-standing, with no substrate, metal film or field. Energies are static, with no zero-point or thermal terms, and with collinear spin and no spin–orbit coupling.", "search": "The learned potential PET-MAD-S 1.6 proposed the structures: it dropped the atom on up to ten spots of each face (or of one, where they're alike) and put it at 16 random places in the sheet, all within 2.6 Å of the defect's middle, and relaxed 2 ways through, of which 1 had its minima relaxed in DFT. The minima and tops given here were then relaxed in r²SCAN+rVV10, with every atom free and the cell fixed, the tops by a climbing elastic band. The atom was also dropped into the widest channel in r²SCAN+rVV10 itself. The path is the lowest over all those hops, which may be joined through copies by symmetry. Hops that looked far lower than the highest weren't climbed. No path was tried on which the atom stays behind in place of one of the sheet's, so a lower route may exist.", "lab_check": "The barriers are unchecked, as we found no measured one for a metal's passage through a known opening. Against related measurements, mostly on supported sheets or bulk crystals, r²SCAN+rVV10 missed two of our marks. Taking a top under the free atom's energy plus 0.3 eV as passable, it gave 4 of 5 reported outcomes (3 of them inferred with DFT's help), but not the only one that was blocked, Au at bilayer silica. For K on graphene it gave a binding 46% (0.46 eV) stronger, and a height just over 7% lower, than those on graphite, against marks of 25% and 7%. It met our marks on 6 bond lengths in graphene's holes (1.2% off on average; 4 are EXAFS fits of N-doped carbon powders) and on adatoms' sites and magnetism (5 of 6 right, but not Co's site).", "known_errors": "The search can miss a lower path or minimum. A second one, with other random starts and twice the effort, moved 5 of 58 random cases' barriers by over 0.1 eV: one down by 0.4 eV (53%), and four up by 8 to 14%. Another learned potential led DFT to a barrier over 0.1 eV lower in 2 of 27 (by 4 to 5%), and to such a deeper minimum in 1 of 28 (by 7% of its binding). Cells about twice as large moved 10 barriers by 0.05 eV on average (1.5% of their mean, but 45% of the smallest), and their binding energies by up to 7%, though the cases that depend most on the k-mesh weren't among them. In 4 cases VASP, on the same structures, differed by up to 0.02 eV in the barrier (at most 8%) and up to 0.13 eV in the binding energy (29% of that one).", "definitions": "A minimum counts if the guest has pulled none of the sheet's atoms from its place and lies within 3.4 Å of the defect's axis, or else only where no other was found. A landing is the lowest such one that an atom dropped from that side relaxed into, which can lie within the sheet, or at which the proposed paths stopped at over 2.3 Å from the middle on that side, if the way from there has the same top. A barrier is the path's top over that landing, so it leaves out the energy to get away again afterwards. The binding energy is the free atom's and the empty sheet's, less that of the deepest minimum that counts, which needn't lie on the path. A height is over the sheet's middle plane, as that lies about the atom. The solid metal is bcc Li.", "empty_sheet": {"cell": "Te42Mo20", "unstrained_lattice_constant_A": 3.54, "faces_are_alike": true, "widest_straight_channel_radius_to_the_nuclei_A": 2.06, "cell_moment_muB": {"r²SCAN+rVV10": 4.0, "HSE06+rVV10": 4.0, "rev-vdW-DF2": 4.0, "RPBE": 4.0}, "highest_filled_and_lowest_empty_level_from_the_upper_vacuum_eV": {"r²SCAN+rVV10": [-4.87, -4.43], "HSE06+rVV10": [-5.09, -4.28]}, "about": "This is the lowest form that was found from starts near the plain cut. One whose atoms have hopped to other sites could be lower.", "largest_move_as_the_opening_relaxed_A": 0.32}, "free_atom_moment_muB": {"r²SCAN+rVV10": 1.0, "HSE06+rVV10": 1.0, "rev-vdW-DF2": 1.0, "RPBE": 1.0}, "outcome": "A trap lies on the path, out of which the atom has to climb about 1.2 eV in r²SCAN+rVV10, more than the barrier from above. In r²SCAN+rVV10 the cell's moment is 5 μB at the upper landing and 3 at the top, so the barrier assumes that the spin changes freely on the way. In r²SCAN+rVV10 the opening holds the atom 1.7 eV more tightly than the perfect sheet does, so getting away costs more than passing.", "energies": {"barrier_from_above_eV": {"r²SCAN+rVV10": 0.48, "HSE06+rVV10": 0.43, "rev-vdW-DF2": 0.36, "RPBE": 0.35}, "binding_energy_eV": {"r²SCAN+rVV10": 3.21, "HSE06+rVV10": 3.29, "rev-vdW-DF2": 3.0, "RPBE": 2.87}, "top_over_the_free_atom_eV": {"r²SCAN+rVV10": -2.0, "HSE06+rVV10": -2.06, "rev-vdW-DF2": -1.91, "RPBE": -1.71}, "top_over_the_deepest_minimum_eV": {"r²SCAN+rVV10": 1.21, "HSE06+rVV10": 1.23, "rev-vdW-DF2": 1.09, "RPBE": 1.16}, "deepest_minimum_over_the_solid_metal_eV": {"r²SCAN+rVV10": -1.59}, "top_over_the_solid_metal_eV": {"r²SCAN+rVV10": -0.38}, "deepest_minimum_over_an_adatom_on_the_perfect_sheet_eV": {"r²SCAN+rVV10": -1.72, "HSE06+rVV10": -1.69, "rev-vdW-DF2": -1.67, "RPBE": -1.84}, "top_over_an_adatom_on_the_perfect_sheet_eV": {"r²SCAN+rVV10": -0.51, "HSE06+rVV10": -0.46, "rev-vdW-DF2": -0.58, "RPBE": -0.69}}, "agreement": {"barrier_from_above": "The 4 functionals span 0.13 eV (27% of r²SCAN+rVV10's value), and agree on the sign.", "binding_energy": "The 4 functionals span 0.42 eV (13% of r²SCAN+rVV10's value), and agree on the sign.", "top_over_the_free_atom": "The 4 functionals span 0.35 eV (18% of r²SCAN+rVV10's value), and agree on the sign."}, "landing_from_above": {"height_A": 3.34, "nearest_neighbours_A": {"Te": [2.67, 2.68, 2.68]}, "guest_hirshfeld_moment_muB": 0.02, "guest_bader_charge_e": 0.89, "largest_move_of_a_sheet_atom_A": 0.29, "cell_moment_muB": {"r²SCAN+rVV10": 5.0, "HSE06+rVV10": 5.0, "rev-vdW-DF2": 5.0, "RPBE": 5.0}, "highest_filled_and_lowest_empty_level_from_the_upper_vacuum_eV": {"r²SCAN+rVV10": [-4.52, -3.98], "HSE06+rVV10": [-4.77, -3.88]}}, "deepest_minimum": {"height_A": 0.0, "nearest_neighbours_A": {"Te": [2.76, 2.76, 2.76, 2.76, 2.76, 2.76]}, "guest_hirshfeld_moment_muB": 0.05, "guest_bader_charge_e": 0.86, "largest_move_of_a_sheet_atom_A": 0.33, "cell_moment_muB": {"r²SCAN+rVV10": 5.0, "HSE06+rVV10": 5.0, "rev-vdW-DF2": 5.0, "RPBE": 5.0}, "highest_filled_and_lowest_empty_level_from_the_upper_vacuum_eV": {"r²SCAN+rVV10": [-4.99, -4.56], "HSE06+rVV10": [-5.28, -4.49]}}, "top_of_the_path": {"height_A": 1.95, "nearest_neighbours_A": {"Te": [2.45, 2.49, 2.5]}, "guest_hirshfeld_moment_muB": 0.03, "guest_bader_charge_e": 0.85, "largest_move_of_a_sheet_atom_A": 1.03, "cell_moment_muB": {"r²SCAN+rVV10": 3.0, "HSE06+rVV10": 3.0, "rev-vdW-DF2": 1.0, "RPBE": 3.0}, "highest_filled_and_lowest_empty_level_from_the_upper_vacuum_eV": {"r²SCAN+rVV10": [-4.87, -4.58], "HSE06+rVV10": [-5.14, -4.55]}, "energy_of_bending_the_sheet_alone_eV": 0.97}, "path": {"about": "From above to below, in r²SCAN+rVV10, without the finer mesh. Energies count from the landing from above, and the images' include the smearing's entropy.", "steps": [{"minimum_eV": 0.0, "height_A": 3.34, "nearest_neighbours_A": {"Te": [2.67, 2.68, 2.68]}}, {"hop": "climbed", "top_eV": 0.47, "images_height_A": [3.34, 2.92, 1.95, 1.05, 0.39, 0.0], "images_eV": [0.0, 0.16, 0.47, 0.05, -0.51, -0.74], "images_cell_moment_muB": [5.0, 3.0, 3.0, 3.0, 5.0, 5.0]}, {"minimum_eV": -0.74, "height_A": 0.0, "nearest_neighbours_A": {"Te": [2.76, 2.76, 2.76, 2.76, 2.76, 2.76]}}, {"hop": "a copy of another by symmetry", "top_eV": 0.47, "images_height_A": [-0.0, -0.39, -1.05, -1.95, -2.92, -3.34], "images_eV": [-0.74, -0.51, 0.05, 0.47, 0.16, 0.0], "images_cell_moment_muB": [5.0, 5.0, 3.0, 3.0, 3.0, 5.0]}, {"minimum_eV": 0.0, "height_A": -3.34, "nearest_neighbours_A": {"Te": [2.67, 2.68, 2.68]}}], "crosses_this_far_from_the_axis_A": 0.0}, "structures": {"about": "Cartesian positions in Å, from r²SCAN+rVV10, of the guest and of 24 of the sheet's atoms about its way.", "cell": [[15.928, 3.065, 0.0], [-10.619, 12.261, 0.0], [0.0, 0.0, 18.0]], "empty": ["Te 1.80 -1.00 1.67", "Te 1.80 -1.00 -1.67", "Mo -1.86 3.22 0.00", "Te 0.00 1.91 1.51", "Te 0.00 1.90 -1.51", "Te -1.76 5.14 1.86", "Te -1.76 5.14 -1.86", "Mo 3.71 -0.03 0.00", "Te 5.37 -1.05 1.85", "Te 5.37 -1.05 -1.85", "Mo 1.85 3.23 0.00", "Te 3.54 2.03 1.79", "Te 3.54 2.03 -1.79", "Te 1.76 5.15 1.86", "Te 1.76 5.15 -1.86", "Mo -1.83 -3.14 0.00", "Te 0.00 -4.06 1.80", "Te 0.00 -4.06 -1.80", "Mo -3.72 -0.03 0.00", "Te -1.80 -1.00 1.67", "Te -1.80 -1.00 -1.67", "Te -3.55 2.03 1.79", "Te -3.55 2.03 -1.79", "Mo 1.83 -3.14 0.00"], "landing_from_above": ["Li -0.01 0.00 3.36", "Te 1.82 -1.05 1.71", "Te 1.77 -1.02 -1.67", "Mo -1.82 3.18 0.01", "Te 0.00 2.11 1.71", "Te 0.00 2.03 -1.67", "Te -1.77 5.16 1.83", "Te -1.77 5.14 -1.83", "Mo 3.66 -0.01 0.01", "Te 5.36 -1.04 1.83", "Te 5.33 -1.04 -1.83", "Mo 1.82 3.18 0.01", "Te 3.54 2.05 1.80", "Te 3.52 2.04 -1.79", "Te 1.78 5.17 1.83", "Te 1.77 5.14 -1.83", "Mo -1.84 -3.17 0.01", "Te 0.00 -4.09 1.80", "Te 0.01 -4.07 -1.79", "Mo -3.67 -0.02 0.01", "Te -1.83 -1.06 1.70", "Te -1.77 -1.02 -1.68", "Te -3.54 2.04 1.80", "Te -3.53 2.03 -1.78", "Mo 1.84 -3.17 0.01"], "deepest_minimum": ["Li 0.00 0.00 0.00", "Te 1.84 -1.07 1.75", "Te 1.84 -1.07 -1.75", "Mo -1.81 3.19 0.00", "Te 0.00 2.13 1.75", "Te 0.00 2.13 -1.75", "Te -1.77 5.16 1.84", "Te -1.77 5.16 -1.84", "Mo 3.67 -0.03 0.00", "Te 5.35 -1.05 1.84", "Te 5.35 -1.05 -1.84", "Mo 1.80 3.20 0.00", "Te 3.53 2.04 1.78", "Te 3.53 2.04 -1.78", "Te 1.77 5.16 1.84", "Te 1.77 5.16 -1.84", "Mo -1.86 -3.16 0.00", "Te 0.00 -4.07 1.78", "Te 0.00 -4.07 -1.78", "Mo -3.67 -0.04 0.00", "Te -1.84 -1.07 1.76", "Te -1.84 -1.06 -1.75", "Te -3.53 2.03 1.78", "Te -3.53 2.03 -1.78", "Mo 1.87 -3.16 0.00"], "top_of_the_path": ["Li 0.01 0.22 2.14", "Te 2.02 -1.23 1.84", "Te 1.74 -1.05 -1.64", "Mo -1.81 3.23 0.13", "Te 0.00 2.67 2.21", "Te 0.01 1.86 -1.24", "Te -1.83 5.29 1.86", "Te -1.76 5.11 -1.79", "Mo 3.66 -0.01 0.04", "Te 5.40 -1.06 1.80", "Te 5.28 -1.02 -1.86", "Mo 1.81 3.24 0.14", "Te 3.56 2.04 1.85", "Te 3.45 2.04 -1.72", "Te 1.83 5.30 1.86", "Te 1.76 5.12 -1.79", "Mo -1.85 -3.23 -0.04", "Te 0.01 -4.10 1.75", "Te 0.01 -4.09 -1.85", "Mo -3.68 -0.04 0.03", "Te -2.00 -1.21 1.79", "Te -1.77 -1.07 -1.65", "Te -3.55 2.01 1.83", "Te -3.45 2.02 -1.73", "Mo 1.85 -3.21 -0.04"]}, "run_times": ["relaxation with r²SCAN+rVV10 in our DFT code (3 atoms): 9 s on 8 vCPUs (AMD EPYC).", "starting structures, relaxed by the learned potential PET-MAD-S 1.6 (62 atoms): 40 s on 4 vCPUs (AMD EPYC).", "r²SCAN+rVV10 relaxations in our DFT code, with searches for lower electronic states, 27 runs (62 to 63 atoms): 270 to 1,253 s each on 16 vCPUs (AMD EPYC).", "a search for resting places and paths, by the learned potential PET-MAD-S 1.6 (63 atoms): 103 s on 8 vCPUs (Intel Xeon).", "r²SCAN+rVV10 climbing elastic band in our DFT code, with a search for lower electronic states at its top (63 atoms): 1,723 s on 16 vCPUs (AMD EPYC).", "single points in our DFT code, with searches for lower electronic states, by r²SCAN+rVV10, rev-vdW-DF2, RPBE, 5 runs (1 to 63 atoms): 48 to 1,926 s each on 16 vCPUs (AMD EPYC).", "HSE06+rVV10 single point in our DFT code, started from r²SCAN+rVV10's, with searches for lower electronic states, 5 runs (1 to 63 atoms): 12 to 86 s each on one H200.", "single points in our DFT code, with searches for lower electronic states, by r²SCAN+rVV10 (62 atoms): 349 s on 16 vCPUs (AMD EPYC).", "r²SCAN+rVV10 relaxation of the solid metal in our DFT code (1 atoms): 15 s on 8 vCPUs (AMD EPYC)."]}